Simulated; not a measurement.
{"formula": "Rb3CeHo2S6", "space_group": "C2/m", "property": "band gap", "method": {"name": "HSE06, without phonons or spin–orbit coupling", "program": "our DFT code", "known_error": "We have no test on such magnets, and in our tests on 44 magnetic insulators of 3d metals HSE06 missed the measured gap by 0.7 eV on average."}, "notes": ["Real 4f levels can lie within the gap, and absorb light below it.", "Coordinates of k are in the reciprocal axes of the conventional cell.", "The remaining notes are on the crystal's structure and ground state.", "Ho is calculated as trivalent, with its 4f electrons held in the core, so their moment and levels are left out. Its PAW file is pslibrary's, regenerated with an added f projector that was set by agreement with VASP.", "r²SCAN leaves the 4f electron of trivalent Ce at the Fermi level, which can make an insulator a metal. A partly filled 4f shell has several states in r²SCAN, and a calculation can end in one that is up to 0.1 eV per atom above the lowest.", "r²SCAN+rVV10 can choose the wrong magnetic order, or give one to a crystal that really has none."], "caution": "The crystal's structure or ground state is in some doubt; see the notes after the results.", "values": {"band_gap_eV": 2.94, "gap_type": "direct", "valence_top_at": "zone-boundary point k = (0, 1, 0)", "conduction_bottom_at": "zone-boundary point k = (0, 1, 0)", "least_direct_gap_eV": 2.94}, "structure": {"cell": {"a": 7.089, "b": 12.278, "c": 7.963, "beta": 107.28}, "sites": [["Rb", "2a", 0, 0, 0], ["Rb", "4g", 0, 0.3354, 0], ["Ce", "2d", 0, 0.5, 0.5], ["Ho", "4h", 0, 0.1669, 0.5], ["S", "4i", 0.2202, 0, 0.6943], ["S", "8j", 0.2374, 0.3277, 0.695]], "relaxed_in": "r²SCAN+rVV10", "starting_structure": "a calculated one from the Alexandria database"}, "ground_state": {"method": "r²SCAN+rVV10", "program": "our DFT code", "energy_above_hull_meV_per_atom": 6, "band_gap_eV": 0.76, "magnetic_order_without_the_4f_moments_of_Ho": "ferromagnetic", "kind_of_order_is_decided_in_this_method": false}, "notes_on_the_results": {"notes": ["Both edges belong to the majority spin.", "The remaining notes are on the crystal's structure and ground state.", "The magnetic order is undecided, since the lowest states are too close to rank with confidence."]}, "run_times": {"this_property": ["Our DFT code, HSE06 single point with band energies (12 atoms, 3×3×3 k-mesh, bands at 5 k-points, spin-polarised): 5.4 min on 16 vCPUs (Intel Xeon)."]}}